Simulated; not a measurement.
{"title": "Selective deposition: the packing of a layer of BuSH [butanethiol] on amorphous Ta₂O₅ with 4.7 OH per nm²", "series": [{"series": "Selective deposition: a layer of BuSH [butanethiol] on each surface", "what_changes": "the surface"}, {"series": "Selective deposition: a layer of each inhibitor on amorphous Ta₂O₅ with 4.7 OH per nm²", "what_changes": "the inhibitor"}], "layer": "a layer of C₄H₉S from BuSH, held by S–Ta bonds, in place of some of the face's OH", "equation": "BuSH + OH* → C₄H₉S* + H₂O", "notation": "A star marks what is bound to the surface.", "method": {"slab": "The slab was cut from a glass that the learned potential PET-MAD-S 1.6 quenched from the melt, and that r²SCAN+rVV10 relaxed to zero stress. Its lower part is held, and carries three split water molecules. That potential placed the water, and annealed the slab, and r²SCAN+rVV10 then chose among several forms. For this record DFT relaxed all but the 49 held atoms of the slab's 102 (Ta₂₄H₁₂O₆₆), in a periodic cell of 11.13 by 11.42 Å at 92° (1.27 nm²) that is 32.5 Å high.", "dft": "Plane-wave PAW DFT, with a cutoff of 540 eV (around which the plane waves fade out), the Γ point alone, Gaussian smearing of 0.01 eV and a dipole correction. Each gas is one molecule in a box, at the same cutoff. Structures were converged on r²SCAN+rVV10's own forces, nearly always to 0.04 eV/Å, and to 0.1 unless a doubt says otherwise, by our optimiser, in which a learned potential only chooses the next point. Each energy is then a single point with a search for lower electronic states, magnetic ones included. The values in HSE06-D3(BJ), optB88-vdW, rev-vdW-DF2 and ωB97M-V are such single points on r²SCAN+rVV10's structures, and not those methods' own minima or saddles.", "form": "Its form is the product of a first reaction on the clean face: condensation of its S–H with the face's O–H group.", "search": "Molecules were added one at a time, from 405 starts in all, which the potential PET-MAD (PET-MAD-S 1.6, learned from r²SCAN without spin), with D3(BJ) added, relaxed and ranked. In that search each took the lowest site that was left, and the earlier ones kept theirs, though DFT may have preferred other sites at each coverage. The best were also annealed from 450 K with a second learned potential. At each listed coverage DFT took a few steps from the best few of each search, and relaxed the lowest. A lower packing may exist.", "lower_forms": "In r²SCAN+rVV10, the search for a precursor's reactions on this layer found the layer with a hole 0.11 eV lower. DFT relaxed each such form, in which molecules or protons have moved. The energies below are the lowest forms', but the structures, their other properties and the run times are the first search's."}, "known_errors": ["This method's transition states missed our check against measurements: r²SCAN+rVV10 put 18 of 19, mostly of small molecules on silicon and metals, lower against the gas than experiments do, and was off by 0.38 eV on average (76% of their mean size, or 3.7 decades in a rate at 250 °C), and rev-vdW-DF2 by 0.30 eV (59%). A second check judged r²SCAN+rVV10's mean errors by pass marks that we fixed beforehand. Its measurements are mostly of small molecules, and its desorptions mostly of weakly bound ones, near 200 K. The 55 free-energy barriers to desorption from metals were 22% off, mostly too high, which passes, but is no better than guessing one value for all (rev-vdW-DF2 was 30% off, mostly too low, and misses). Without Au and Ag r²SCAN+rVV10's error is 32%, which would miss. The 31 on bare oxides and graphite were 18% off, which passes (rev-vdW-DF2 was 29% off, and misses). The 20 prefactors of desorption were 1.5 decades off, mostly too high, which only just passes, but is no better than guessing one value for all. The 16 free-energy barriers to a first reaction on metals were 26% off, mostly too low, which misses (rev-vdW-DF2 was 26% off, mostly too low, and misses). The 14 free-energy barriers to a layer's decomposition on metals were 51% off, mostly too high, which misses, and is no better than guessing one value for all (rev-vdW-DF2 was 50% off, and misses). The worst was four times too high, in a perfect layer that left its fragments no free site, and 3 more layers gave no value. The 10 chances that a precursor reacts at a collision were 4.2 decades off, too high in 8, which misses, and is no better than guessing one value for all (rev-vdW-DF2 was 4.0 decades off, too high in 8, and misses). About half of those references are our estimates from the dose that saturates a face, whereas the calculation is for its best site. The 12 chances that H₂ or CH₄ reacts at a collision with a metal were 1.6 decades off, too high in 12, which passes (rev-vdW-DF2 was 1.0 decades off, too high in 10, and passes). The 43 full layers' densities were 27% off, which misses. On metals the outcome was right for 42 of 43 molecules that react on heating, and 18 of 27 that leave whole, which misses. Another 5 of its slowest cases hadn't ended. No rate was checked for a precursor of Mo, Ru or Hf, on a native oxide, or for any precursor on a layer.", "Of 30 random early layers that were searched again, twice as hard and from another seed, 28 (nine on conductors) were compared in r²SCAN+rVV10, as the other two had since been given another form. The full layer's count changed in 10 (36%), by one molecule in seven and by two in three, so its density is rough. At the same coverage the mean energy of adding moved by 0.05 eV on average (4% of its mean size), either way. The first molecule's moved by over 0.1 eV in five, and by 0.69 eV (32%) at most.", "This is one patch of 1.3 nm² of one glass, whose sites differ from each other and from other patches'.", "Every molecule takes one form, that of the first on the clean face, and counts only if it lies about as close to the face as that. Later reactions, such as further bonds to the face or cross-links, are left out, as are the barriers to adding each molecule. The cell holds a whole number of molecules, so the density comes in steps of 0.79 per nm². A real layer has disorder and gaps that so small a cell can't show.", "Energies are electronic ones, extrapolated to no smearing, with no zero-point, thermal or entropy terms and no spin–orbit coupling. They hold for this slab and coverage, and the slab's size wasn't varied for this case.", "These are calculated steps on ideal slabs, and no forecast of whether or where a film grows, even where the methods agree. A rule that we built on such steps called 22 of 50 published cases of selective deposition rightly (44%), where always saying “no selectivity” gets 25.", "The Ta₂O₅ slab isn't in its lowest form. The values here count from the slab as it was prepared, unless they say otherwise."], "coverages": {"about": "An energy of adding is the equation's, for each molecule that was added since the row before, and is negative where that is favourable. Heights are those of each molecule's top atom above the clean face's four highest heavy atoms. The hidden share and the widest opening (a circle's diameter) are of the molecules' van der Waals spheres, seen from straight above. The spacing is the mean distance to the nearest molecule's foot. Charges are Bader's, for each molecule's largest fragment. All but the energies are r²SCAN+rVV10's.", "in_order": [{"molecules": 0, "per_nm2": 0.0, "protons_on_the_face": {"O–H": 6}, "dipole_e_Å": 0.37, "levels_from_the_vacuum_eV": {"highest_filled": -6.64, "lowest_empty": -2.87}}, {"molecules": 1, "per_nm2": 0.8, "energy_of_adding_eV": {"r²SCAN+rVV10": -0.2, "rev-vdW-DF2": -0.18, "optB88-vdW": -0.34, "HSE06-D3(BJ)": -0.5, "ωB97M-V": -0.22}, "bonds_to_the_face": {"S–Ta": {"for_each_molecule": 1.0, "mean_Å": 2.49}}, "heights_Å": [1.4], "spacing_Å": 11.1, "hidden_share": 0.28, "widest_opening_Å": 7.4, "charge_e": -0.51, "protons_on_the_face": {"O–H": 5}, "dipole_e_Å": 0.28, "levels_from_the_vacuum_eV": {"highest_filled": -5.38, "lowest_empty": -3.01}}, {"molecules": 2, "per_nm2": 1.6, "bonds_to_the_face": {"S–Ta": {"for_each_molecule": 1.0, "mean_Å": 2.42}}, "heights_Å": [1.3, 3.0], "spacing_Å": 5.0, "hidden_share": 0.54, "widest_opening_Å": 4.6, "charge_e": -0.45, "protons_on_the_face": {"O–H": 4}, "dipole_e_Å": 0.24, "levels_from_the_vacuum_eV": {"highest_filled": -5.44, "lowest_empty": -3.21}}, {"molecules": 3, "per_nm2": 2.4, "bonds_to_the_face": {"S–Ta": {"for_each_molecule": 1.0, "mean_Å": 2.42}}, "heights_Å": [1.3, 3.0, 4.3], "spacing_Å": 4.7, "hidden_share": 0.74, "widest_opening_Å": 2.8, "charge_e": -0.46, "protons_on_the_face": {"O–H": 3}, "dipole_e_Å": 0.14, "levels_from_the_vacuum_eV": {"highest_filled": -5.57, "lowest_empty": -3.45}}, {"molecules": 4, "per_nm2": 3.1, "is": "the full layer", "bonds_to_the_face": {"S–Ta": {"for_each_molecule": 1.2, "mean_Å": 2.51}}, "heights_Å": [2.8, 2.8, 4.2, 4.7], "spacing_Å": 4.5, "hidden_share": 0.87, "widest_opening_Å": 2.2, "charge_e": -0.47, "protons_on_the_face": {"O–H": 2}, "dipole_e_Å": 0.17, "levels_from_the_vacuum_eV": {"highest_filled": -5.35, "lowest_empty": -3.27}}, {"molecules": 5, "per_nm2": 3.9, "is": "one more than the full layer", "bonds_to_the_face": {"S–Ta": {"for_each_molecule": 1.2, "mean_Å": 2.48}}, "heights_Å": [2.6, 2.6, 4.5, 5.6, 6.3], "spacing_Å": 3.5, "hidden_share": 0.95, "widest_opening_Å": 1.4, "charge_e": -0.46, "protons_on_the_face": {"O–H": 1}, "dipole_e_Å": 0.22, "levels_from_the_vacuum_eV": {"highest_filled": -5.2, "lowest_empty": -3.22}}]}, "full_layer": {"criterion": "By our own criterion the layer is full once further molecules would each gain over 0.6 eV less than the first, on average. That includes 0.1 eV, as its first molecule lies deeper than in the separate calculation on the clean face. The rest is the least limit that we use.", "molecules": 4, "per_nm2": 3.1, "count_by_each_method_among_the_listed_coverages": {"r²SCAN+rVV10": 4, "rev-vdW-DF2": 4, "optB88-vdW": 4, "HSE06-D3(BJ)": 4, "ωB97M-V": 5}}, "values": [{"quantity": "the energy of adding the first molecule", "eV": {"r²SCAN+rVV10": -0.2, "rev-vdW-DF2": -0.18, "optB88-vdW": -0.34, "HSE06-D3(BJ)": -0.5, "ωB97M-V": -0.22}, "agreement": "The slab's 5 methods with dispersion agree on the sign, and span 0.32 eV, or 160% of r²SCAN+rVV10's value."}, {"quantity": "the mean energy of adding a molecule, up to the full layer", "eV": {"r²SCAN+rVV10": -0.02, "rev-vdW-DF2": -0.04, "optB88-vdW": -0.18, "HSE06-D3(BJ)": -0.25, "ωB97M-V": -0.03}, "agreement": "The slab's 5 methods with dispersion agree on the sign, and span 0.23 eV."}], "structure": {"about": "The full layer as r²SCAN+rVV10 relaxed it, in Å, without the hydrogens on carbon. The vacuum lies along +z.", "cell_in_the_plane": [[11.13, 0.0], [-0.44, 11.41]], "molecules": ["C 2.69 0.36 18.96; C 1.97 1.13 17.86; C 2.56 2.52 17.64; C 1.74 3.32 16.64; S 2.57 4.90 16.22", "C 10.34 0.35 20.61; C 9.14 1.27 20.37; C 9.45 2.36 19.36; C 8.30 3.34 19.24; S 8.59 4.67 18.00", "C 11.59 7.31 18.94; C 10.24 8.01 18.93; C 10.14 9.08 17.85; C 8.73 9.63 17.74; S 8.65 11.04 16.59", "C 4.18 4.42 20.95; C 4.86 5.08 19.75; C 4.17 6.37 19.33; C 4.86 6.96 18.11; S 4.00 8.48 17.53"], "atoms_of_the_face_that_they_are_bonded_to": "Ta 8.12 10.18 14.22; Ta 8.01 3.78 15.90; Ta 1.70 5.79 14.10; Ta 6.60 0.44 16.09; Ta 4.14 8.54 15.07"}, "notes_on_the_results": {"doubts": ["At 200 °C, with the inhibitor at 100 Pa and what it gives off at 0.1 Pa, this layer's free energy is about 0.3 eV a cell above that of a layer of 2 molecules, by r²SCAN+rVV10 and a lone molecule's thermal terms. So it would fill only with more of the inhibitor, or less of that gas."]}, "run_times": ["search for a layer's packing with the learned potential PET-MAD and D3(BJ), 7 runs (116 to 200 atoms): 3 to 664 s each on 32 vCPUs (AMD EPYC, Intel Xeon).", "r²SCAN+rVV10 relaxation, with the learned potential PET-MAD choosing the steps, 3 runs (102 to 138 atoms): 29 to 174 s each on 16 vCPUs (AMD EPYC).", "r²SCAN+rVV10 single point, with a search for lower electronic states, 9 runs (102 to 174 atoms): 115 to 210 s each on 16 vCPUs (AMD EPYC).", "anneals by molecular dynamics, and relaxations with a learned potential, and not DFT, 6 runs (114 to 174 atoms): 59 to 133 s each on one shared H100.", "r²SCAN+rVV10 start of a relaxation, with the learned potential PET-MAD choosing the steps, 30 runs (114 to 174 atoms): 45 to 166 s each on 16 vCPUs (AMD EPYC).", "r²SCAN+rVV10 relaxation of a molecule in the DFT code, with the learned potential PET-MAD choosing the steps, 2 runs (3 to 15 atoms): 24 to 29 s each on 8 vCPUs (AMD EPYC).", "r²SCAN+rVV10 single point of a molecule in the DFT code, with a search for lower electronic states, 2 runs (3 to 15 atoms): 24 to 27 s each on 8 vCPUs (AMD EPYC).", "search for a layer's weakest molecule with the learned potential PET-MAD and D3(BJ) (158 atoms): 58 s on 16 vCPUs (AMD EPYC).", "rev-vdW-DF2 single point, with a search for lower electronic states, 7 runs (102 to 162 atoms): 61 to 89 s each on 16 vCPUs (AMD EPYC).", "optB88-vdW single point, with a search for lower electronic states, 7 runs (102 to 162 atoms): 69 to 104 s each on 16 vCPUs (AMD EPYC).", "HSE06-D3(BJ) single point, with a search for lower electronic states, 6 runs (102 to 162 atoms): 16 to 21 s each on one H200.", "ωB97M-V single point, with a search for lower electronic states, 2 runs (102 to 150 atoms): 50 to 63 s each on one H100.", "ωB97M-V single point, with a search for lower electronic states, 5 runs (114 to 162 atoms): 46 to 54 s each on one H200.", "HSE06-D3(BJ) single point, with a search for lower electronic states (126 atoms): 25 s on one H100.", "rev-vdW-DF2 single point of a molecule in the DFT code, with a search for lower electronic states, 2 runs (3 to 15 atoms): 14 to 24 s each on 8 vCPUs (AMD EPYC).", "optB88-vdW single point of a molecule in the DFT code, with a search for lower electronic states, 2 runs (3 to 15 atoms): 18 to 21 s each on 8 vCPUs (AMD EPYC).", "HSE06-D3(BJ) single point of a molecule in the DFT code, with a search for lower electronic states, 2 runs (3 to 15 atoms): 20 to 27 s each on 8 vCPUs (AMD EPYC).", "ωB97M-V single point of a molecule in the DFT code, with a search for lower electronic states, 2 runs (3 to 15 atoms): 50 to 72 s each on 8 vCPUs (AMD EPYC)."]}